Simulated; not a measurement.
{"formula": "Yb(BH4)2", "space_group": "P4_2/m", "property": "band gap", "method": {"name": "HSE06, without phonons or spin–orbit coupling, but for the values that name the coupling", "program": "dft", "known_error": "In our tests on two compounds of divalent ytterbium, HSE06's gap without spin–orbit coupling was 0.3 and 0.85 eV narrower than the measured one."}, "notes": ["The change that spin–orbit coupling makes to the gap is from HSE06 made self-consistent with it.", "HSE06 puts ytterbium's filled 4f levels too high, so a gap that starts from them is too narrow, and far too narrow with the coupling.", "The remaining notes are on the crystal's structure and ground state.", "r²SCAN binds trivalent Yb too weakly, by about 0.6 eV for each Yb atom beyond its usual error, and divalent YbCl₂ by 0.4, in our tests against measurement.", "r²SCAN puts ytterbium's filled 4f states too high, so the real gap may be much wider than r²SCAN's."], "caution": "The crystal's structure or ground state is in some doubt; see the notes after the results.", "values": {"band_gap_eV": 3.36, "gap_type": "indirect", "valence_top_at": "M", "conduction_bottom_at": "Γ", "least_direct_gap_eV": 3.4, "least_direct_gap_at": "Γ", "band_gap_with_spin_orbit_eV": 2.77, "gap_type_with_spin_orbit": "indirect, but nearly direct", "least_direct_gap_with_spin_orbit_eV": 2.78}, "structure": {"cell": {"a": 6.632, "c": 4.323}, "sites": [["Yb", "2c", 0, 0.5, 0], ["B", "4j", 0.2769, 0.1855, 0], ["H", "4j", 0.0943, 0.1701, 0], ["H", "4j", 0.3354, 0.0115, 0], ["H", "8k", 0.2763, 0.6638, 0.2707]], "relaxed_in": "r²SCAN", "starting_structure": "a calculated one from the Open Quantum Materials Database"}, "ground_state": {"method": "r²SCAN", "program": "dft", "energy_above_hull_meV_per_atom": 14, "band_gap_eV": 1.11, "band_gap_with_spin_orbit_eV": 0.61, "magnetic_order": "none"}, "notes_on_the_results": {"notes": ["The remaining notes are on the crystal's structure and ground state.", "The crystal's relaxation began in space group P-4 with 22 atoms in the primitive cell, and ended within 0.03 Å of the higher symmetry of space group P4_2/m.", "The crystal lies 14 meV per atom above another structure of this formula, one built by analogy with a form of CaB₂H₈, in space group C2/c."]}, "run_times": {"this_property": ["HSE06 single point with band energies, 2 runs (22 atoms): 23 s (36 k-points, bands at 1 k-point) and 2.3 min (108 k-points, bands at 6 k-points) on 16 vCPUs (Intel Xeon).", "HSE06+SOC single point with band energies (22 atoms, 36 k-points, bands at 1 k-point): 2.6 min on 16 vCPUs (Intel Xeon).", "Together these used 85 vCPU-minutes."]}}